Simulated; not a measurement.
{"formula": "Ti2Ni9Cu", "space_group": "P4/mmm", "property": "relaxed structure and formation energy", "method": {"name": "r²SCAN", "program": "dft", "known_error": "On magnetic metals in our tests, it missed measured formation enthalpies by 0.08 eV per atom and volumes by 2% on average. Its competing phases and elements may have used any of our builds. Put on one zero, their energies agreed within 0.13 meV per atom in nine of ten, but about one magnetic run in fifty ended in another state."}, "notes": ["A learned potential took the relaxation's first steps, and DFT finished it. No distortion of lower symmetry was looked for, except any that an order of spins or orbitals brings, so the crystal may be unstable against one.", "The hull is built from a list of measured and predicted phases of these elements, in the same method. Most of those were relaxed by a learned potential and then loosely by DFT, which in a few left the potential's cell as it was.", "In our tests the cohesive energies of 22 transition metals missed by 0.4 eV per atom on average, and a compound carries its elements' errors in proportion.", "The states at the Fermi level are averaged over about 0.1 eV.", "A label such as Ni1 counts that element's sites, in the structure's order.", "The formation energy is relative to ω-Ti (lower in r²SCAN than its usual form), ferromagnetic fcc Ni and fcc Cu.", "Our list of phases has no other structure of this formula, so none was compared.", "r²SCAN can give a metal moments that are too large, or that the real one lacks, and can choose the wrong order."], "caution": "Some of these results are doubtful; see the notes after them.", "structure": {"cell": {"a": 3.554, "c": 10.609}, "sites": [["Ti", "2g", 0, 0, 0.3281], ["Ni", "1c", 0.5, 0.5, 0], ["Ni", "2e", 0, 0.5, 0.5], ["Ni", "2h", 0.5, 0.5, 0.3327], ["Ni", "4i", 0, 0.5, 0.1632], ["Cu", "1a", 0, 0, 0]], "relaxed_in": "r²SCAN", "before_relaxation": {"source": "a calculated one from the Alexandria database", "space_group": "P4/mmm", "cell": {"a": 3.593, "c": 10.728}, "sites": [["Ti", "2g", 0, 0, 0.3283], ["Ni", "1c", 0.5, 0.5, 0], ["Ni", "2e", 0, 0.5, 0.5], ["Ni", "2h", 0.5, 0.5, 0.3333], ["Ni", "4i", 0, 0.5, 0.1645], ["Cu", "1a", 0, 0, 0]]}}, "values": {"formation_energy_eV_per_atom": -0.281, "energy_above_hull_meV_per_atom": 29, "cohesive_energy_eV_per_atom": 4.88, "band_gap_eV": 0.0, "states_at_fermi_level_per_eV_per_atom": 0.63, "unenhanced_sommerfeld_coefficient_mJ_per_K2_per_mol_of_atoms": 1.48, "density_g_per_cm3": 8.52, "volume_Å3_per_atom": 11.17, "magnetic_order": "ferromagnetic", "kind_of_order_is_decided_in_this_method": false, "net_moment_μB_per_formula_unit": 1.91, "dimensions_of_bonding": 3, "is_polar": false, "nearest_neighbours_Å": {"Ni–Cu": 2.48, "Ni–Ni": 2.48, "Ti–Ni": 2.49}, "neighbours": {"Ti": "12 Ni (4 at 2.49, 4 at 2.51 and 4 at 2.55 Å) [cuboctahedron]", "Ni1": "8 Ni at 2.48 Å and 4 Cu at 2.51 Å [cuboctahedron]", "Ni2": "8 Ni at 2.51 Å and 4 Ti at 2.55 Å [cuboctahedron]", "Ni3": "8 Ni (4 at 2.51 and 4 at 2.53 Å) and 4 Ti at 2.51 Å [cuboctahedron]", "Ni4": "8 Ni (2 at 2.48, 4 at 2.51 and 2 at 2.53 Å), 2 Cu at 2.48 Å and 2 Ti at 2.49 Å [cuboctahedron]", "Cu": "12 Ni (8 at 2.48 and 4 at 2.51 Å) [cuboctahedron]"}, "shortest_distances_of_other_pairs_Å": {"Ti–Cu": 3.48, "Ti–Ti": 3.55, "Cu–Cu": 3.55}, "lowest_mixture_of_other_formulas": [{"formula": "TiNi3", "space_group": "P6_3/mmc", "share_of_atoms": 0.667, "formation_energy_eV_per_atom": -0.465, "structure_is_from": "the Materials Project"}, {"formula": "Ni", "share_of_atoms": 0.25}, {"formula": "Cu", "share_of_atoms": 0.083}], "energy_above_that_mixture_meV_per_atom": 29}, "notes_on_the_results": {"notes": ["The relaxed crystal is itself among the listed phases, one from Alexandria.", "The magnetic order is undecided, since the lowest states are too close to rank with confidence."]}, "run_times": {"relaxation_and_ground_state": ["The learned potential PET-OMat, first guess at the structure, which DFT may not use (12 atoms): 7 s on 4 vCPUs (Intel Xeon).", "r²SCAN single point, 11 runs (12 atoms): from 12 s (324 k-points, light settings) to 53 s (324 k-points, spin-polarised, light settings) on 4 vCPUs, summing to 5.5 min.", "r²SCAN single point, 6 runs (spin-polarised): from 17 s (24 atoms, 162 k-points, light settings) to 45 s (24 atoms, 392 k-points) on 16 vCPUs (AMD EPYC), summing to 2.9 min.", "r²SCAN relaxation (12 atoms, 288 k-points, spin-polarised, 5 steps): 20 s on 16 vCPUs (AMD EPYC).", "r²SCAN single point, 6 runs (24 atoms, spin-polarised, light settings): from 2.0 min (192 k-points) to 7.2 min (200 k-points) on 16 vCPUs (AMD EPYC), summing to 21 min.", "r²SCAN single point with band energies (12 atoms, 784 k-points, bands at 164 k-points, spin-polarised): 26 s on 16 vCPUs (AMD EPYC).", "Together these used 7.1 vCPU-hours."]}}